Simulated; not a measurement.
{"formula": "BiSb3Se6", "space_group": "P2_1/m", "property": "point defect", "of": {"defect": "interstitial Sb"}, "method": {"name": "HSE06 supercell at one k-point, with the atoms held where r²SCAN+rVV10 left them after a search in PBEsol, and corrected for its size", "program": "VASP 6.6.1, with our DFT code for the band gap and the permittivities, and pydefect 0.10.1 for the correction"}, "notes": ["Charges from +3 to +1 were calculated, in a supercell of 60 atoms whose images lie 11.9 Å apart. There, at one mean-value k-point, away from Γ, VASP relaxed 13 defect structures with PBEsol, and then, with r²SCAN+rVV10, the best at each charge that the defect held. A relaxation stops, often at its first step in the second functional, once it is predicted to gain under 4 meV more in the first or 8 meV in the second, and that gain is counted. One that runs out of steps may have up to 50 meV left. The size correction (after Kumagai and Oba) uses a static permittivity of 31 to 135 by axis.", "Only its likeliest places were calculated, so a lower one may have been missed. Only the nearest neighbours are listed, so longer bonds may be left out.", "The remaining notes are on the crystal's structure and ground state.", "The ground state's band edges weren't searched for again with spin–orbit coupling, so its gap with that may be too wide. The ground state's two gaps alone don't show whether spin–orbit coupling has inverted the bands.", "Without spin–orbit coupling, the gap in r²SCAN+rVV10 of a compound of Pb, Bi or Po can be far wider than the real one, as it is in PbTe and Bi₂Te₃.", "With spin–orbit coupling a gap in r²SCAN+rVV10 is usually too narrow, unless the bands are inverted, so it needn't be nearer the real one than the gap without."], "caution": "Some of these results are doubtful; see the notes after them.", "values": {"host_band_gap_eV": 0.83, "stable_charges": null, "transition_levels": [{"charges": "+3/+1", "above_valence_band_eV": 0.65, "below_conduction_band_eV": 0.17}, {"charges": "+1/0", "above_valence_band_eV": null, "below_conduction_band_eV": null}]}, "structure": {"cell": {"a": 11.912, "b": 4.034, "c": 12.282, "beta": 105.68}, "sites": [["Bi", "2e", 0.1757, 0.25, 0.4963], ["Sb", "2e", 0.3521, 0.25, 0.9323], ["Sb", "2e", 0.5865, 0.25, 0.6448], ["Sb", "2e", 0.9426, 0.25, 0.1678], ["Se", "2e", 0.1313, 0.25, 0.9836], ["Se", "2e", 0.2521, 0.25, 0.2946], ["Se", "2e", 0.5859, 0.25, 0.9066], ["Se", "2e", 0.6128, 0.25, 0.4397], ["Se", "2e", 0.7589, 0.25, 0.2428], ["Se", "2e", 0.975, 0.25, 0.6204]], "relaxed_in": "r²SCAN+rVV10", "starting_structure": "a calculated one from the Alexandria database"}, "ground_state": {"method": "r²SCAN+rVV10", "program": "our DFT code", "energy_above_hull_meV_per_atom": 23, "magnetic_order": "none"}, "notes_on_the_results": {"notes": ["VASP then ran HSE06 on three of the defect's structures and on the perfect cell, with the atoms held. Those are the states that were stable in r²SCAN or might become so, and the hybrid hasn't tested any other charge. The valence-band top is the perfect cell's highest level, moved by r²SCAN's step from its k-point to the true top, and the gap of 0.8 eV is HSE06's by our DFT code. These values leave out spin–orbit coupling, which narrows the ground state's gap by 0.24 eV.", "The study in r²SCAN has these doubts. No charge more negative than +1 was calculated. The defect may rearrange again to take more carriers, so which of those are stable isn't known. The hybrid ran only on its structures, so a level beside a charge of 0 isn't settled here either.", "As the Fermi level rises through the gap, the defect's charge seems to go from +3 to +1, then 0. (+3/+1) lies 0.65 eV above the valence-band top and 0.17 eV below the conduction-band bottom. It takes more than one electron at once (negative U), and there the charge +2 lies 0.17 eV higher by a hydrogen-like estimate. (+1/0) is shallow: no supercell had that charge, and a hydrogen-like model with a calculated band mass of 0.21 free-electron masses binds it by under 0.01 eV. No negative state was found to be stable in the gap.", "Counting from the valence-band top, the study from r²SCAN+rVV10's energies, in the same gap, has (+3/+1) at 0.68 eV; (+1/0) shallow, under 0.01 eV from the conduction-band bottom by a hydrogen-like model. Not all of that study's levels are settled.", "At a charge of +3, it has 5 Se at 2.61 to 2.95 Å. At a charge of +1, it has 3 Se at 2.60 to 3.00 Å and 1 Sb at 2.85 Å, and one Se atom has moved 1.3 Å away from it.", "No run was made at a charge of 0, so a deeper state there isn't ruled out. No run was made at a negative charge, since the search stops where PBEsol shows no level of the defect's own for more electrons, so such a state isn't ruled out. The search stops at a charge of +3, though the defect has more electrons to lose. So a level may be missing where the Fermi level is low."], "on_the_method": {"known_error": "This sort of defect wasn't checked systematically, but donors' levels deeper than 0.1 eV were 0.3 eV from measured ones on average, and anion vacancies' 0.5 eV."}}, "run_times": {"this_property": ["Our DFT code, r²SCAN single point, 2 runs (20 atoms): 9 s (18 k-points) and 41 s (72 k-points) on 4 vCPUs.", "Our DFT code, r²SCAN single point with band energies, 2 runs (20 atoms, 48 k-points): 61 s (bands at 26 k-points) and 90 s (bands at 101 k-points) on 4 vCPUs (Intel Xeon 6975P-C).", "Our DFT code, r²SCAN single point with band energies (20 atoms, 48 k-points, bands at 53 k-points): 3 s on one H100 GPU.", "Our DFT code, HSE06 single point with band energies (20 atoms, 36 k-points, bands at 7 k-points): 2.4 h on 32 vCPUs (Intel Xeon).", "Our DFT code, r²SCAN single point with band energies (20 atoms, 36 k-points, bands at 4 k-points): 65 s on 4 vCPUs (Intel Xeon).", "Our DFT code, r²SCAN DFPT Γ-point phonons, permittivity and Born charges with their ground state (20 atoms, 48 k-points, 144-point k-mesh for the density and further k-points of its own for the field's response): 6.9 min on 16 vCPUs (AMD EPYC).", "Our DFT code, r²SCAN DFPT Γ-point phonons with their ground state (20 atoms, 180 k-points): 5.4 min on 16 vCPUs (AMD EPYC).", "pydefect, finite-size charge corrections, 19 runs: 1 to 2 s each on 4 vCPUs, summing to 35 s.", "Its runs, timed or not, include those on the perfect crystal, and the semilocal search for the defect's structures."]}}